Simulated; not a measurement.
{"formula": "Ta3Mo2Fe", "space_group": "P4/mmm", "property": "Bader charges", "method": {"name": "r²SCAN, with Bader's analysis of the density", "program": "our DFT code", "known_error": "In our tests on over 100 crystals, our DFT code's and VASP's mean charges of an element differed by 0.01 e in the median, and by about 0.3 e at most, in perchlorates, where our DFT code's match a calculation with all the electrons."}, "notes": ["Sites are numbered by element in the order of the structure's list, and are given only where an element's atoms differ by 0.05 e or more.", "A Bader charge is not an oxidation state: in a salt it's usually smaller, and in an alloy it also counts how the atoms share the space.", "Our own script averages the atoms' charges, and gives any maximum of the density on a bond between two like atoms of a non-metal or metalloid to those atoms.", "Electrons between the atoms, as in an electride, count as an atom's unless the density has a maximum there.", "The values leave out spin–orbit coupling.", "The remaining notes are on the crystal's structure and ground state.", "r²SCAN puts the magnetic metals Cr, Fe and Co too low in energy beside many of their compounds, so one that has been made can seem unstable, most of all where that element is among its competing phases.", "r²SCAN can give a metal moments that are too large, or that the real one lacks, and can choose the wrong order."], "values": {"mean_charges_e": {"Ta": 0.65, "Mo": -0.59, "Fe": -0.76}, "charges_of_unlike_sites_e": {"Ta1": 0.59, "Ta2": 0.68}, "mean_basin_volumes_Å3": {"Ta": 15.3, "Mo": 17.5, "Fe": 14.8}}, "structure": {"cell": {"a": 3.187, "c": 9.431}, "sites": [["Ta", "1a", 0, 0, 0], ["Ta", "2g", 0, 0, 0.34], ["Mo", "2h", 0.5, 0.5, 0.1726], ["Fe", "1d", 0.5, 0.5, 0.5]], "relaxed_in": "r²SCAN", "starting_structure": "a calculated one from the Alexandria database"}, "ground_state": {"method": "r²SCAN", "program": "our DFT code", "energy_above_hull_meV_per_atom": 34, "magnetic_order": "antiferromagnetic"}, "run_times": {"this_property": ["Our DFT code, r²SCAN single point with Bader charges (12 atoms, 484 k-points, spin-polarised): 27 s on 16 vCPUs (AMD EPYC)."]}}